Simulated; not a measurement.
{"formula": "MnB4", "space_group": "Immm", "property": "optical response and colour of a metal", "method": {"name": "r²SCAN", "program": "dft", "known_error": "In our tests on 21 metals, its reflectance near 633 nm missed the measured one by 4 percentage points in the median, but by 19 to 28 in copper, TiN and AuAl₂, and in an earlier test by 38 in VN."}, "notes": ["The spectrum is that of independent particles, without local fields or spin–orbit coupling. The free electrons' damping isn't calculated, but taken as 0.1 eV. The transitions between bands are smeared by 0.1 eV, and their lifetimes, which would smooth peaks and dips, are left out.", "A reflectance is a flat surface's at normal incidence, and the colour is that of its mirror reflection in daylight. They and ε are means over polarisations. The film is free-standing and has that mean ε, and the sunlight is AM1.5G. The sphere is far smaller than the wavelength, and a value for a range is a mean over photon energy. The dip is the lowest clear local minimum from 390 to 750 nm, and its place is only rough.", "These are the figures of the magnetic order that is given, and can change much with that order. The plasma energy and colour can be far off if the moments are false.", "The lowest plasmon is taken as the first energy at which ε₁ rises through zero with an ε₂ under 2, or under 5 if that zero is sharp.", "The remaining notes are on the crystal's structure and ground state.", "A real form can lie above another if it is made at high pressure or temperature. DFT can also misrank two forms, as r²SCAN puts rutile above anatase, and hcp Co above bcc.", "r²SCAN can give a metal moments that are too large, or that the real one lacks, and can choose the wrong order."], "caution": "The crystal's structure or ground state is in some doubt; see the notes after the results.", "structure": {"cell": {"a": 2.948, "b": 4.618, "c": 5.346}, "sites": [["Mn", "2a", 0, 0, 0], ["B", "8l", 0, 0.2033, 0.3406]], "relaxed_in": "r²SCAN", "starting_structure": "a calculated one from the Materials Project"}, "values": {"unscreened_plasma_energy_of_free_electrons_eV": 2.63, "least_unscreened_plasma_energy_over_polarisations_eV": 1.54, "polarisation_of_plasmon_and_onset": "along c", "lowest_plasmon_eV": null, "interband_onset_eV": null, "reflectance_percent": {"450 nm": 44, "550 nm": 41, "633 nm": 39, "650 nm": 38}, "permittivity_at_633_nm": {"ε1": 15, "ε2": 8.5}, "dip_in_reflectance": {"wavelength_nm": 720, "reflectance_percent": 38}, "interband_ε2": {"0.5 eV": 11, "0.75 eV": 9.9, "1 eV": 9.8, "1.25 eV": 11, "1.5 eV": 13, "2 eV": 8.5, "3 eV": 18, "5 eV": 13}, "colour_CIELAB": {"L*": 70, "a*": 0, "b*": -3, "C*": 3}, "sunlight_absorbed_by_an_opaque_piece_percent": 58, "daylight_through_a_10_nm_film_percent": 32, "width_of_hyperbolic_range_eV": 0.01, "absorption_of_a_small_sphere_in_water_um2_per_um3": {"400 to 700 nm": 6.5, "700 to 1350 nm": 4.0}, "mean_interband_ε2_from_800_to_2500_nm": 11}, "ground_state": {"method": "r²SCAN", "program": "dft", "energy_above_hull_meV_per_atom": 12, "magnetic_order": "antiferromagnetic"}, "notes_on_the_results": {"notes": ["The free electrons' plasma energy is 2.63 eV (1.5 along a, 2.9 along b and 3.2 along c). The plasmon is given for light polarised along c, where the crystal conducts best. That polarisation's ε₁ first rises through zero at 0.65 eV, but with an ε₂ of 15 that is too damped to count as a plasmon. That polarisation has no plasmon up to 23 eV.", "Up to 8 eV, the mean ε₂ of the transitions between bands has local peaks of 15 at 1.4 eV and 19 at 3.2 eV. For light polarised along c, the ε₂ of the transitions between bands is already over 1 at 0.3 eV, the lowest energy that is looked at, so no onset is given.", "At 633 nm, depending on the polarisation, it reflects 37% along a, 36% along b and 42% along c, a contrast of 6 points.", "The absorption of a small sphere of it in water has no strong, clear peak between 0.5 and 5 eV, but rises to 33 μm² per μm³ by 5 eV. The sphere's plasmon needs ε₁ near −3.5 and a small ε₂.", "From 3.65 eV to 7.07 eV, ε₁ is negative for one polarisation and positive for another, and that is the widest of several such stretches. But to count as hyperbolic it has to be larger in size than ε₂ in both, and no such range is 0.05 eV wide. Within that stretch it comes nearest at 6.68 eV, where ε is 2.5 + 9.2i along a, −1.9 + 9.0i along b and −5.3 + 12i along c.", "The remaining notes are on the crystal's structure and ground state.", "The crystal lies 12 meV per atom above another structure of this formula, one from the Materials Project in space group Pnnm."]}, "run_times": {"this_property": ["r²SCAN single point with independent-particle optics (10 atoms, 1,296 k-points, 38 empty bands, spin-polarised): 5.8 min on 16 vCPUs (AMD EPYC)."]}}